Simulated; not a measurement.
{"formula": "TaVO5", "space_group": "P2_1/c", "property": "pair of antisites", "of": {"defect": "Ta and V on each other's sites", "charge": 0}, "method": {"name": "r²SCAN supercell, relaxed in a fixed cell", "program": "dft", "known_error": "It wasn't checked against measurement; in our tests larger cells changed it by up to 0.52 eV, and may change it by more where the two atoms aren't neighbours or leave their sites."}, "notes": ["Two nearby atoms of unlike elements, from among Ta and V, were exchanged in a supercell of 112 atoms that repeats every 11.1 Å, and all atoms were relaxed in the fixed cell.", "Only the neutral defect was calculated, though in a crystal with a gap a charged one may cost less.", "An element's sites are numbered in the order in which the structure lists them.", "The values leave out spin–orbit coupling.", "The remaining notes are on the crystal's structure and ground state.", "In our tests on thirteen oxides of pentavalent V, the gap in r²SCAN was from 13% narrower than the measured one to 30% wider, and more often wider."], "values": {"energy_to_exchange_two_nearby_atoms_eV": 1.61}, "structure": {"cell": {"a": 13.778, "b": 5.53, "c": 13.901, "beta": 120.34}, "sites": [["Ta", "4e", 0.0587, 0.2472, 0.3578], ["Ta", "4e", 0.4413, 0.7486, 0.7991], ["V", "4e", 0.1544, 0.7406, 0.562], ["V", "4e", 0.3457, 0.2424, 0.9076], ["O", "4e", 0.0054, 0.5197, 0.2604], ["O", "4e", 0.0768, 0.7452, 0.1268], ["O", "4e", 0.1194, 0.5251, 0.9724], ["O", "4e", 0.128, 0.0237, 0.9925], ["O", "4e", 0.2045, 0.248, 0.3654], ["O", "4e", 0.2953, 0.7425, 0.1611], ["O", "4e", 0.3749, 0.522, 0.3669], ["O", "4e", 0.378, 0.0234, 0.3509], ["O", "4e", 0.423, 0.2371, 0.5499], ["O", "4e", 0.4971, 0.0192, 0.757]], "relaxed_in": "r²SCAN", "starting_structure": "a calculated one from the Materials Project"}, "ground_state": {"method": "r²SCAN", "program": "dft", "energy_above_hull_meV_per_atom": 0, "magnetic_order": "none"}, "notes_on_the_results": {"notes": ["The cheapest pair is Ta2–V1 (3.65 Å), whose exchange takes 1.61 eV.", "The mean distance to the atoms that were nearest to each site goes from 1.97 to 1.90 Å with V on Ta2's site (6 O, which end at 1.70 to 2.16 Å) and from 1.70 to 1.84 Å with Ta on V1's site (4 O).", "The crystal's gap in r²SCAN is 2.62 eV, and the swap leaves no level deep in it, and no free electrons or holes. Its empty levels lie down to about 0.1 eV under the conduction band.", "A learned potential (PET-OMat) finds the crystal itself ready to distort, which may be its own error, so DFT started from the undistorted crystal. Other minima weren't looked for, and one may be lower. Also relaxed: Ta1–V2 (3.65 Å), at the same energy; Ta1–V1 (3.63 Å), 0.07 eV higher; Ta2–V2 (3.63 Å), 0.08 eV higher; Ta1–V1 (3.72 Å), 0.14 eV higher; Ta2–V2 (3.72 Å), 0.14 eV higher; Ta2–V2 (3.67 Å), 0.15 eV higher; Ta1–V1 (3.67 Å), 0.15 eV higher."]}, "run_times": {"this_property": ["The learned potential PET-OMat, relaxations of a supercell with an antisite pair (112 atoms, 8 defect positions): 2.8 min on 16 vCPUs (AMD EPYC).", "r²SCAN relaxation in a fixed cell, 9 runs (112 atoms, 6 k-points): from 74 s (7 steps) to 2.5 min (15 steps) on 16 vCPUs (AMD EPYC), summing to 17 min.", "r²SCAN single point, 24 runs: from 20 s (56 atoms, 16 k-points) to 92 s (112 atoms, 6 k-points, spin-polarised) on 16 vCPUs (AMD EPYC), summing to 27 min.", "Together these used 12 vCPU-hours.", "Its runs, timed or not, include those on the perfect crystal."]}}